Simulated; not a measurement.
{"property": "capture of carriers at a defect's level", "host": "wurtzite AlN", "formula": "AlN", "space_group": "P6_3mc", "defect": "Be on a site of Al next to a vacancy of N", "symbol": "Be_Al–v_N", "level": "(0/-1)", "series": ["Capture at the levels of Be_Al–v_N in wurtzite AlN", "Capture at the (0/-1) level of Be_Al in wurtzite AlN, alone and with a neighbouring defect", "Capture at the (0/-1) level of v_N in wurtzite AlN, alone and with a neighbouring defect"], "method": "Every value is calculated by DFT, and not measured, in our plane-wave PAW DFT code. Each is under its method's name: the screened hybrid HSE06; DD-r²SCAN, which is r²SCAN with a share of 1/ε∞ = 0.236 of unscreened exact exchange; the middle-range hybrid HISS; or plain r²SCAN, whose gap is too narrow. The cell has 160 sites, on r²SCAN's lattice, with one mean-value k-point and smooth cutoffs centred on 480 eV (HSE06 and HISS) and 510 eV (DD-r²SCAN and r²SCAN). Each charge's start came from a search of many sites, shapes and spins in r²SCAN and HSE06, on an earlier build. HSE06 relaxed those starts. To find two states that a downhill path joins, one charge's structure is then given the other charge and relaxed. Each method relaxed both states at those spins, and followed each along the line through the minima, with closed shells kept unpolarised. Lower electronic states were searched for at both minima's structures, and not at the other points. The points take a looser SCF tolerance than the default, which moved a test's energy by under 0.2 meV. Where the carrier leaves its orbital on the defect, the difference of the two curves is extended as a straight line. Levels have Kumagai and Oba's correction (Phys. Rev. B 89, 195205), and count from that method's own band edges. The ions beyond the cell are added, as a second vibration that a point charge displaces, to the relaxation energies, Huang–Rhys factors, light, barriers and cross-sections. Cross-sections follow Alkauskas, Yan and Van de Walle (Phys. Rev. B 90, 075202), on each method's anharmonic curves. All take HSE06's electron–phonon coupling with the bands within 26 meV of the edge, uncorrected for the cell's charge, and a point charge's Sommerfeld factor at HSE06's harmonic mean mass. That analysis is by our own code. There is no spin–orbit coupling, dispersion term, vibrational entropy or narrowing of the gap by vibrations.", "lab_check": {"result": "This kind missed most of the marks that were set before it was compared with measurements. Only its levels passed. The figures are HSE06's, mostly for Si, Ge and GaN, and no gate oxide or silicon nitride was checked.", "levels": "Passed in HSE06 and DD-r²SCAN, and missed in the other two. 55 of 57 were found, and missed by 0.13 eV on average (10% of the gap), and by up to 0.67. DD-r²SCAN's missed by 0.13, HISS's by 0.18 and r²SCAN's by 0.28. Differences within a host missed by 0.14 eV, which is 90% of their mean size, though those over 0.2 eV had the right sign in 93% of pairs. The only three in oxides (Ga₂O₃ and ZnO) were all about 0.4 eV too shallow (34 to 71% of their depth). HSE06's gaps of GaN and AlN are 8% too narrow, and the other hybrids' 5 to 16% too wide. Oxides' gaps may be further off.", "relaxation_energies": "Missed. 20 were too large by 0.17 eV on average (53% of the measured mean), as an offset and not a factor, and the other hybrids' were larger still. In GaN about 0.07 eV of that comes from how the measured ones are defined. Changes within a host were good to 28%, and those over 0.1 eV had the right sign in 96% of pairs. Ten phonon energies were 37% too low, largely as they leave out the ions beyond the cell.", "light": "Missed. All 16 energies were too low, by 0.45 eV on average (17%; DD-r²SCAN's missed by 12% and HISS's by 11%) and by up to 1.3 in ZnO, though changes over 0.2 eV within a host all had the right sign. Ten widths in GaN were within 11% on average, but their order was unreliable.", "cross_sections": "Missed badly. 30 of 44 got a value. The 16 that release under three times their relaxation energy were off by a median factor of 10, and by up to 10⁵. The other 14 were off by a median factor of about 6,000, and by up to 10¹⁰ or more, nearly all too low, as were all 7 at attractive centres.", "barriers": "Missed. The cross-sections' own had a value for only 11, which missed by 0.02 eV on average, or as much as their size. Of the 16 classical barriers on the curves, 8 were under 0.1 eV, and the rest were 0.12 to 2.3 eV. So a high barrier or a small cross-section here doesn't show that the real capture is slow."}, "known_error": "A random sample, of 69 levels of 25 defects, was repeated in HSE06 in a cell about twice as large, at one k-point. In gaps over 2 eV the levels moved by 0.3% of the gap on average, the relaxation energies by 1.5% of their mean and the barriers by 5% of theirs. In narrower gaps those were 1.3%, 7% and 27%, the last mostly in a few cases. Cross-sections typically moved under twofold, but at worst by over 10⁵ (in Ge). By the later, fuller set of those repeats, about one in nine distances between the minima, and one in seven Huang–Rhys factors, moved by 10% or more. Searching 26 crossings in all coordinates changed their barriers by about 20% of their mean, and lowered 5 by over 0.1 eV. In a small cell, VASP's HSE06 repeated 172 sums of the two relaxation energies to 0.3% of their mean in the wider gaps, and to 0.5% in the narrower. In one more it ended in another electronic state, and was 55% higher. A barrier that rests on an extended curve is rough. Searching 61 defects again, with three times the random moves, found a lower state at 7 of their 183 stable charges (4%).", "definitions": "Q is the mass-weighted distance along the straight line from the higher charge's minimum (x = 0) to the lower's (x = 1). A charge's relaxation energy is its energy at the other's structure above its own minimum. Its phonon energy is from the cell's curvature along Q about that minimum, and its Huang–Rhys factor counts the phonons in its relaxation. A barrier on the curves is the least classical energy at which the two states meet, with the carrier at its band's edge. Tunnelling or a crossing off the line can make a real activation energy far lower, and a repulsive centre's field adds to it. Marcus's is (released − λ)²/4λ, for the mean relaxation energy λ, where the two are within twofold. A capture is inverted if it releases more than the final charge's relaxation energy. Light's energies are vertical ones, between the level and that band's edge. They're given where they lie in the gap and both charges keep the carrier on the defect, and don't show that it glows. A width is at half height, for a Gaussian. It takes one vibration along the line for all those in the cell, and so is narrower than they would give wherever soft and stiff ones both take part. A cross-section is for direct capture by many phonons alone, into one final structure, and is the coefficient over √(3kT/m), with the density-of-states mass. It leaves out capture through excited or hydrogen-like states, other vibrations, Auger capture and light, so a real one can be far larger. The carrier is taken to be in its band, though many oxides trap holes by themselves. A host's atom between the sites, with an empty site beside it, has sometimes just swung aside by about 1 Å, with its bonds whole. A small v is a vacancy.", "band_gap_eV": {"HSE06": 5.59, "DD-r²SCAN": 6.65, "HISS": 6.62, "r²SCAN": 4.91}, "level_above_valence_band_eV": {"HSE06": 5.09, "DD-r²SCAN": 5.61, "HISS": 5.69, "r²SCAN": 4.47}, "distance_between_the_minima_u½Å": {"HSE06": 1.53, "DD-r²SCAN": 1.54, "HISS": 1.56, "r²SCAN": 1.52}, "longest_move_of_an_atom_Å": {"HSE06": 0.15, "DD-r²SCAN": 0.15, "HISS": 0.15, "r²SCAN": 0.15}, "part_of_each_relaxation_energy_from_ions_beyond_the_cell_eV": 0.2, "states": [{"charge": 0, "net_spin_μB": 0, "structure_in_HSE06": "One Be lies 0.41 Å from a 4-fold site of Al, with 3 N at 1.71 Å. A 4-fold site of N is empty, 2.30 Å from the Be.", "relaxation_energy_eV": {"HSE06": 0.83, "DD-r²SCAN": 0.88, "HISS": 0.9, "r²SCAN": 0.82}, "phonon_energy_meV": {"HSE06": 47, "DD-r²SCAN": 48, "HISS": 49, "r²SCAN": 47}, "Huang_Rhys_factor": {"HSE06": 15.0, "DD-r²SCAN": 16.0, "HISS": 16.0, "r²SCAN": 15.0}}, {"charge": -1, "net_spin_μB": 1, "structure_in_HSE06": "One Be lies 0.38 Å from a 4-fold site of Al, with 3 N at 1.71 to 1.72 Å. A 4-fold site of N is empty, 2.27 Å from the Be.", "relaxation_energy_eV": {"HSE06": 0.79, "DD-r²SCAN": 0.86, "HISS": 0.88, "r²SCAN": 0.78}, "phonon_energy_meV": {"HSE06": 48, "DD-r²SCAN": 50, "HISS": 51, "r²SCAN": 48}, "Huang_Rhys_factor": {"HSE06": 14.0, "DD-r²SCAN": 15.0, "HISS": 15.0, "r²SCAN": 14.0}}], "electron_capture": {"reaction": "Be_Al–v_N(0) + e⁻ → Be_Al–v_N(-1)", "centre": "neutral", "energy_released_eV": {"HSE06": 0.51, "DD-r²SCAN": 1.04, "HISS": 0.93, "r²SCAN": 0.43}, "barrier_rests_on_an_extended_curve_in": "DD-r²SCAN and HISS", "barrier_on_the_curves_eV": {"HSE06": 0.03, "DD-r²SCAN": 0.01, "HISS": 0.0, "r²SCAN": 0.04}, "Marcus's_barrier_eV": {"HSE06": 0.03, "DD-r²SCAN": 0.01, "HISS": 0.0, "r²SCAN": 0.04}, "emitted_light_eV": {"DD-r²SCAN": 0.18, "HISS": 0.05}, "absorbed_light_that_frees_the_carrier_eV": {"HSE06": 1.34, "DD-r²SCAN": 1.91, "HISS": 1.83, "r²SCAN": 1.25}, "direct_multiphonon_cross_section_at_300_K_cm²": {"HSE06": 4.5e-16, "DD-r²SCAN": 9.4e-16, "HISS": 1.1e-15, "r²SCAN": 2.6e-16}, "its_range_among_the_hybrids_in_decades": 0.4, "in_HSE06": {"coupling_eV_per_u½Å": 0.02, "coupling_taken_at": "Be_Al–v_N(-1)", "Sommerfeld_factor_at_300_K": 1.0, "coefficient_at_300_K_cm³_per_s": 9.6e-09, "cross_section_cm²": {"150 K": 6.5e-16, "450 K": 3.6e-16}, "its_activation_energy_near_300_K_eV": -0.01}}, "hole_capture": {"reaction": "Be_Al–v_N(-1) + h⁺ → Be_Al–v_N(0)", "centre": "attractive", "energy_released_eV": {"HSE06": 5.09, "DD-r²SCAN": 5.61, "HISS": 5.69, "r²SCAN": 4.47}, "barrier_on_the_curves_eV": {"HSE06": "over 2.5", "DD-r²SCAN": "over 2.5", "HISS": "over 2.5", "r²SCAN": "over 2.5"}, "Marcus's_barrier_eV": {"HSE06": "over 2.5", "DD-r²SCAN": "over 2.5", "HISS": "over 2.5", "r²SCAN": "over 2.5"}, "emitted_light_eV": {"HSE06": 4.26, "DD-r²SCAN": 4.74, "HISS": 4.79, "r²SCAN": 3.65}, "its_width_at_0_K_eV": {"HSE06": 0.54, "DD-r²SCAN": 0.55, "HISS": 0.56, "r²SCAN": 0.54}, "absorbed_light_that_frees_the_carrier_eV": {"DD-r²SCAN": 6.47, "HISS": 6.57}, "doubts_on_the_cross_section": "In HSE06 the capture releases over three times its relaxation energy, where one vibration gives far too little, and other routes usually take over. An attractive centre often captures much faster through its hydrogen-like states.", "direct_multiphonon_cross_section_at_300_K_cm²": {"HSE06": "under 1e-24", "DD-r²SCAN": "under 1e-24", "HISS": "under 1e-24", "r²SCAN": "under 1e-24"}, "in_HSE06": {"coupling_eV_per_u½Å": 0.0095, "coupling_taken_at": "Be_Al–v_N(0)", "Sommerfeld_factor_at_300_K": 16.0}}, "agreement_between_methods": {"the_level_lies": {"in the gap's upper half": "HSE06, DD-r²SCAN, HISS and r²SCAN"}, "the_lower_barrier_on_the_curves_is": {"the electron's": "HSE06, DD-r²SCAN, HISS and r²SCAN"}, "the_electron's_capture_is": {"not inverted": "HSE06 and r²SCAN", "inverted": "DD-r²SCAN and HISS"}, "the_hole's_capture_is": {"inverted": "HSE06, DD-r²SCAN, HISS and r²SCAN"}, "range_of_λ_among_the_hybrids_as_percent_of_its_mean": 10}, "atoms_in_HSE06": {"orbital_that_takes_the_carrier": "By Löwdin's projections at x = 0.5 and one k-point, which can make like atoms differ, it has 28% on Al3 (mostly p), 14% on Al1 (mostly p) and 13% on Al2 (mostly p), and 6% on the half of the atoms that is furthest from the defect.", "bonds_and_near_distances_that_change_most_Å_from_0_to_-1": ["Al2–Al1 3.031 → 2.766", "Al2–Be1 3.446 → 3.341", "Al1–Be1 3.444 → 3.362", "N7–Al2 1.886 → 1.959", "N6–Al1 1.888 → 1.954", "Al2–N5 1.899 → 1.940", "Al5–N4 1.899 → 1.858", "Al4–N5 1.899 → 1.861", "Al2–N8 1.885 → 1.922"], "shortest_distances_between_a_vacancy's_neighbours_Å": ["Al–Al 3.03 → 2.77 (3.11 in the perfect crystal)", "Al–Al 3.02 → 2.98 (3.07 in the perfect crystal)", "Al–Al 3.01 → 3.03 (3.07 in the perfect crystal)", "Al–Be 3.45 → 3.34 (3.11 in the perfect crystal)", "Al–Be 3.44 → 3.36 (3.11 in the perfect crystal)", "Al–Be 3.44 → 3.39 (3.07 in the perfect crystal)"], "columns": "atom | place at x = 0, in Å from the defect's middle | move to x = 1, in Å | moments at x = 0 and 1, in μB", "nearest_atoms": ["Be1 | 0.94 0.54 0.37 | -0.02 -0.02 -0.02 | 0.00 0.01", "N1 | 2.12 -0.48 -0.33 | 0.01 0.00 0.00 | 0.00 0.01", "N2 | 0.64 0.37 2.05 | -0.01 -0.01 0.00 | 0.00 0.00", "N3 | 0.64 2.08 -0.33 | 0.00 0.00 -0.01 | 0.00 0.00", "Al1 | -2.49 0.31 0.19 | 0.06 -0.11 0.07 | 0.00 0.14", "Al2 | -0.98 -2.31 0.19 | -0.06 0.13 0.04 | 0.00 0.15", "Al3 | -0.97 -0.56 -2.26 | 0.04 0.00 0.00 | 0.00 0.20", "N4 | -2.48 0.34 2.08 | -0.04 0.04 0.09 | 0.00 0.05", "N5 | -0.94 -2.32 2.09 | 0.01 -0.04 0.07 | 0.00 0.05", "N6 | -2.47 2.11 -0.38 | 0.01 -0.05 0.02 | 0.00 0.00", "N7 | 0.59 -3.20 -0.37 | -0.04 0.03 0.02 | 0.00 0.00", "N8 | -2.51 -3.24 -0.38 | 0.01 0.00 -0.01 | 0.00 0.01", "Al4 | 0.61 -3.23 2.69 | 0.01 -0.01 0.02 | 0.00 0.01", "Al5 | -2.49 2.14 2.69 | -0.01 0.01 0.03 | 0.00 0.01"]}, "curves_in_HSE06": {"columns": "x | Q in u½Å | the cell's energy in eV above its own minimum, of Be_Al–v_N(0) | of Be_Al–v_N(-1). Brackets mark a point that the curve leaves out, as one charge's electrons are changing their state there or before it, and a dash one that wasn't obtained.", "points": ["-2.09 | -3.20 | 2.597 | –", "-1.53 | -2.34 | 1.397 | –", "-0.99 | -1.52 | 0.597 | –", "-0.48 | -0.73 | 0.138 | (1.119)", "0.00 | 0.00 | 0.000 | 0.586", "0.25 | 0.38 | 0.039 | 0.341", "0.50 | 0.77 | 0.155 | 0.156", "0.75 | 1.15 | 0.351 | 0.040", "1.00 | 1.53 | 0.628 | 0.000", "1.47 | 2.26 | 1.376 | 0.151", "1.93 | 2.97 | 2.413 | 0.614", "2.39 | 3.67 | 3.757 | 1.416", "2.86 | 4.39 | 5.473 | 2.620"]}, "host_crystal": {"primitive_cell_Å": ["3.1071 0.0000 0.0000", "-1.5536 2.6908 0.0000", "0.0000 0.0000 4.9789"], "supercell_matrix": [[-4, 0, 0], [1, -2, 2], [2, 5, 0]], "nearest_image_Å": 12.4, "means_over_directions_in_r²SCAN": {"optical_permittivity": 4.24, "static_permittivity": 8.23, "mean_longitudinal_optical_phonon_meV": 113}, "masses_of_one_band_and_valley_in_HSE06": {"electron": {"density_of_states": 0.3, "harmonic_mean": 0.3}, "hole": {"density_of_states": 1.6, "harmonic_mean": 0.64}}}, "run_times": ["HSE06 relaxation and search for lower electronic states in our DFT code, 3 runs (159 atoms): 14 to 16 s each on one H100.", "HSE06 in our DFT code: both charges' relaxations, the points of both curves, and the searches for lower electronic states (159 atoms): 97 s on one H100.", "HSE06 relaxation of the perfect supercell, and band edges in the primitive cell, in our DFT code (160 atoms): 16 s on one H200.", "HSE06 electron–phonon couplings with the band edges in our DFT code (159 atoms): 73 s on one H100.", "DD-r²SCAN in our DFT code: both charges' relaxations, the points of both curves, and the searches for lower electronic states (159 atoms): 156 s on one H100.", "DD-r²SCAN relaxation of the perfect supercell, and band edges in the primitive cell, in our DFT code (160 atoms): 17 s on one H200.", "HISS in our DFT code: both charges' relaxations, the points of both curves, and the searches for lower electronic states (159 atoms): 140 s on one H100.", "HISS relaxation of the perfect supercell, and band edges in the primitive cell, in our DFT code (160 atoms): 34 s on one H200.", "r²SCAN in our DFT code: both charges' relaxations, the points of both curves, and the searches for lower electronic states (159 atoms): 399 s on 32 vCPUs (AMD EPYC 9755).", "r²SCAN relaxation of the perfect supercell, and band edges in the primitive cell, in our DFT code (160 atoms): 12 s on one H200."]}